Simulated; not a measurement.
{"formula": "SrPdGa4", "space_group": "Pmma", "property": "plasma frequency and Fermi velocity", "method": {"name": "r²SCAN", "program": "The DFT code and BoltzTraP2 26.3.1", "known_error": "In our tests on 28 metals, its plasma frequencies missed the measured ones by 13% in the median and were mostly too high, most of all in the magnets Fe and FeSn, at 1.7 and 2.6 times the measured."}, "notes": ["BoltzTraP2 interpolated the bands from 1020 irreducible k-points. The sums over the Fermi surface are at 300 K, without spin–orbit coupling. The plasma frequency is Drude's, unscreened. All electrons are taken to have one mean free path λ, which isn't calculated. Correlations that make electrons heavier are left out."], "caution": "The crystal's structure or ground state is in some doubt; see the notes after the results.", "values": {"plasma_frequency_eV": 4.6, "rms_fermi_velocity_1e5_m_per_s": 7.8, "resistivity_times_mean_free_path_1e-16_ohm_m2": 19.0, "lowest_plasma_frequency_eV": 4.24, "highest_plasma_frequency_eV": 4.83, "resistivity_times_mean_free_path_along_best_axis_1e-16_ohm_m2": 17.8, "resistivity_times_mean_free_path_along_worst_axis_1e-16_ohm_m2": 21.5}, "structure": {"cell": {"a": 7.827, "b": 4.101, "c": 7.523}, "sites": [["Sr", "2e", 0.25, 0, 0.3945], ["Pd", "2e", 0.25, 0, 0.8148], ["Ga", "2a", 0, 0, 0], ["Ga", "2f", 0.25, 0.5, 0.0623], ["Ga", "4j", 0.059, 0.5, 0.7168]], "relaxed_in": "r²SCAN", "starting_structure": "a calculated one from the Alexandria database"}, "ground_state": {"method": "r²SCAN", "program": "dft", "energy_above_hull_meV_per_atom": 114, "magnetic_order": "none"}, "notes_on_the_results": {"notes": ["The plasma frequency is 4.83 eV along b, 4.70 along a and 4.24 along c, with a root mean square of 4.60. On their own k-mesh, these sums have 0.27 states per eV and atom at the Fermi level.", "The resistivity times λ is 17.8 × 10⁻¹⁶ Ω m² along b, 18.1 along a and 21.5 along c, with a harmonic mean of 19.0.", "The remaining notes are on the crystal's structure and ground state.", "Another structure of this formula, one built by analogy with a form of SrPdIn₄, in space group Cmcm, lies 24 meV per atom below the crystal."]}, "run_times": {"this_property": ["r²SCAN single point with band energies, 7 runs (12 atoms, 192 k-points): from 12 s (bands at 66 k-points) to 32 s (bands at 320 k-points) on 16 vCPUs, summing to 2.5 min.", "BoltzTraP2, band interpolation and Boltzmann transport, 4 runs (12 atoms, 8 bands): from 7 s (66 irreducible k-points) to 18 s (1,020 irreducible k-points) on 4 vCPUs (AMD EPYC), summing to 41 s.", "Together these used 43 vCPU-minutes."]}}